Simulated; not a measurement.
{"formula": "La3FeO6", "space_group": "Cmc2_1", "property": "orbital make-up of the electronic states", "method": {"name": "r²SCAN+U (U = 2.5 eV on Fe), with Löwdin's projections of the states", "program": "our DFT code", "known_error": "In our tests on eleven compounds of Cr to Ni, VASP's U, which acts on other orbitals than our DFT code's, gave the d states 1 to 9 points more of the valence edge, in one made the lowest empty state another band's, and moved the d states' centre up by up to 0.4 eV and the anion's p down by up to 0.6 in the five where those were compared, while another choice of orbitals often changes a share by 10 to 60% of itself."}, "notes": ["Our DFT code projects the states on free atoms' orbitals, made orthogonal by Löwdin's method, and our own script averages over energy, so counts and shares are approximate.", "A shell's centre is the mean energy of the middle 80% of its filled states, over all its element's atoms, and its marks are the means around their 10% and 90% points. Its count includes its share of the bonds, so a formally empty shell has one too.", "What a shell has below the lowest energy that is counted, as in the 2s bands of N, O and F, is left out, so its count can be short.", "Energies are from the valence-band top, and states are counted down to −12 eV. A shell may have gaps between its marks, so its centre is a mean and needn't be a level. Weight in a distant band can pull a mark far out, and the centre too.", "The U lowers the filled states of the shell that it acts on and raises the empty ones, so these figures depend on its size.", "The shares of the highest filled and the lowest empty state are means over any states that are degenerate with them. Those within 0.3 eV can differ, since a flatter band nearby can outweigh that state.", "The rest of the states lies in shells that aren't named, such as most elements' outer s, or in no orbital, as between the atoms. Most metals' empty p shells aren't projected on, so their neighbours' counts and shares take in part of that weight.", "The d shell of La is wide enough to take in part of the neighbours' states, so its weight in the filled states can be too high.", "The f shell of La is empty in the free atom, so its count is mixed in from other states, and its weight in the filled states depends much on the projection.", "r²SCAN puts the empty f levels of La too low, so their share of the lowest empty states can be too high.", "The remaining notes are on the crystal's structure and ground state.", "In our tests on oxides, the gap in r²SCAN with a U missed measured ones by 0.5 eV on average, and was about as often too wide as too narrow.", "r²SCAN+U can choose the wrong magnetic order, or give one to a crystal that really has none."], "values": {"filled_shells": {"La 5d": {"electrons_per_atom": 1.1, "centre_eV": -2.22, "lower_mark_eV": -3.3, "upper_mark_eV": -1.1}, "La 4f": {"electrons_per_atom": 0.2, "centre_eV": -1.33, "lower_mark_eV": -2.6, "upper_mark_eV": -0.5}, "Fe 3d": {"electrons_per_atom": 5.7, "centre_eV": -4.84, "lower_mark_eV": -5.8, "upper_mark_eV": -1.0}, "O 2p": {"electrons_per_atom": 4.8, "centre_eV": -1.75, "lower_mark_eV": -3.2, "upper_mark_eV": -0.6}}, "shares_within_0.3_eV_of_the_valence_band_top_percent": {"O 2p": 79, "Fe 3d": 13, "La 5d": 2, "La 4f": 2, "the rest": 3}, "shares_within_0.3_eV_of_the_conduction_band_bottom_percent": {"Fe 3d": 73, "O 2p": 12, "La 5d": 8, "La 4f": 4, "the rest": 3}, "shares_of_the_highest_filled_state_percent": {"O 2p": 82, "Fe 3d": 12, "La 4f": 2, "La 5d": 1, "the rest": 3}, "shares_of_the_lowest_empty_state_percent": {"Fe 3d": 51, "La 5d": 18, "O 2p": 13, "La 4f": 6, "the rest": 12}, "other_spins_edge_below_the_valence_band_top_eV": 0.44, "other_spins_edge_above_the_conduction_band_bottom_eV": 1.06, "top_and_bottom_have_opposite_spins": true}, "structure": {"cell": {"a": 9.404, "b": 11.831, "c": 5.713}, "sites": [["La", "4a", 0, 0.1053, 0], ["La", "8b", 0.1937, 0.393, 0.0374], ["Fe", "4a", 0, 0.3083, 0.5729], ["O", "4a", 0, 0.2855, 0.2449], ["O", "4a", 0, 0.455, 0.7058], ["O", "8b", 0.1521, 0.2397, 0.7397], ["O", "8b", 0.1594, 0.0116, 0.2713]], "relaxed_in": "r²SCAN+U (U = 2.5 eV on Fe)", "starting_structure": "a calculated one from the Materials Project"}, "ground_state": {"method": "r²SCAN+U", "program": "our DFT code", "energy_above_hull_meV_per_atom": 10, "magnetic_order": "ferromagnetic"}, "run_times": {"this_property": ["Our DFT code, r²SCAN+U single point with density of states (20 atoms, 80 k-points, 640-point k-mesh for the density of states, spin-polarised): 1.9 min on 16 vCPUs (AMD EPYC)."]}}